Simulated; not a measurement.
{"material": "CuAu(101) on B-ended ZrB₂(0001) (aluminium diboride structure)", "family": "metal films on borides", "design": {"metal": "CuAu(101)", "substrate": "ZrB2(0001):B"}, "interface": "CuAu(101) on B-ended ZrB₂(0001) (aluminium diboride structure)", "metal_structure": "L1₀", "model": "A clean film on a clean face, at 0 K. It is strained to a common cell with at least six of its atoms to a layer, and never to a smaller one or a multiple of that, even where the two lattices match, so it usually meets the face at many different sites. The work of adhesion is the work to part them, or twice the metal's surface energy if that is less. The contact angle follows from it by the Young–Dupré equation.", "method": "r²SCAN+rVV10 with PAW at 450 eV, in the DFT code. The learned potential PET-MAD searched for the face's reconstruction and the film's placing, and DFT relaxed the lowest that it found, with the ceramic's lower half held and the film's outer layers rigid. There is no dipole correction. Each material's crystal and surface energy, and an insulator's band edges, were calculated once beforehand, and aren't among this design's timed runs.", "check_against_measurements": {"summary": "The work of adhesion was compared with published wetting, mostly read at second hand (Samsonov 1973, Passerone 2006 and 2007, and others). Nearly all is of liquid drops, whose works were divided by 0.78, the median ratio of the liquids' measured tensions to the calculated surface energies. On 18 pairs, changes were 1.21 J/m² off, against 1.36 for predicting none. All 18 were calculated to wet fully, though 13 were measured at over 90°, perhaps on oxidised faces. Each value is then twice the metal's surface energy, whatever the substrate. With one disputed pair, Cu on TiB₂, the method is no better than predicting no change. The height is unchecked. Those pairs are all on TiB₂, ZrB₂ and HfB₂, so the other borides are unchecked, as are films of Sb, Bi and compounds.", "properties": {"work of adhesion": {"bar": "missed, with an error in a change of 1.21 J/m² where at most 0.45 was allowed, and 55% of signs right where 80% were needed", "least_change_taken_as_resolved": "1.3 J/m²"}}}, "warnings": ["The film is perfectly ordered, and none of its elements is let gather at a face. Its contact angle is only formal."], "work_of_adhesion_J_per_m2": 2.81, "work_to_part_J_per_m2": 3.39, "work_to_part_before_sides_relax_J_per_m2": 3.82, "work_to_part_by_PET_MAD_J_per_m2": 2.5, "given_back_as_sides_relax_J_per_m2": {"film": 0.33, "ceramic": 0.11}, "contact_angle_degrees": 0, "metal_surface_energy_J_per_m2": 1.41, "ceramic_surface_energy_mean_of_both_faces_J_per_m2": 4.35, "first_layer_above_highest_ceramic_atom_angstrom": 1.9, "first_layer_to_nearest_ceramic_atom": {"Au–B": {"least_angstrom": 2.31, "mean_angstrom": 2.39, "film_atoms": 6, "film_atoms_near_the_least": 6, "near_means_within_angstrom": 0.35}, "Au–Zr": {"least_angstrom": 3.94, "mean_angstrom": 4.14, "film_atoms": 6, "film_atoms_near_the_least": 6, "near_means_within_angstrom": 0.35}, "Cu–B": {"least_angstrom": 2.03, "mean_angstrom": 2.08, "film_atoms": 6, "film_atoms_near_the_least": 6, "near_means_within_angstrom": 0.35}, "Cu–Zr": {"least_angstrom": 3.06, "mean_angstrom": 3.59, "film_atoms": 6, "film_atoms_near_the_least": 2, "near_means_within_angstrom": 0.35}}, "in_the_top_angstrom_of_a_cell_of_the_bare_face": "2 B", "area_angstrom2": 78.0, "film_principal_strains": [0.0652, -0.0542], "angle_as_laid_between_film_shortest_in_plane_bond_and_face_shortest_repeat_degrees": 13.9, "k_mesh": [3, 3, 1], "crystals": ["CuAu is indexed in P4/mmm, with a = 2.845 Å, c = 3.533 Å, as DFT relaxed it. It started from the Crystallography Open Database's entry 9004223, which PET-MAD relaxed first."], "structure_relaxed_by_PET_MAD": {"cell_angstrom": [[6.328, 5.48, 0.0], [-4.746, 8.22, 0.0], [0.0, 0.0, 28.534]], "elements": ["B", "B", "B", "B", "B", "B", "B", "B", "B", "B", "B", "B", "B", "B", "B", "B", "B", "B", "Zr", "Zr", "Zr", "Zr", "Zr", "Zr", "Zr", "Zr", "Zr", "B", "B", "B", "B", "B", "B", "B", "B", "B", "B", "B", "B", "B", "B", "B", "B", "B", "B", "Zr", "Zr", "Zr", "Zr", "Zr", "Zr", "Zr", "Zr", "Zr", "B", "B", "B", "B", "B", "B", "B", "B", "B", "B", "B", "B", "B", "B", "B", "B", "B", "B", "Zr", "Zr", "Zr", "Zr", "Zr", "Zr", "Zr", "Zr", "Zr", "Cu", "Cu", "Cu", "Cu", "Cu", "Cu", "Au", "Au", "Au", "Au", "Au", "Au", "Cu", "Cu", "Cu", "Cu", "Cu", "Cu", "Au", "Au", "Au", "Au", "Au", "Au", "Cu", "Cu", "Cu", "Cu", "Cu", "Cu", "Au", "Au", "Au", "Au", "Au", "Au", "Cu", "Cu", "Cu", "Cu", "Cu", "Cu", "Au", "Au", "Au", "Au", "Au", "Au"], "positions_angstrom": [[3.145, 9.102, 14.231], [-1.574, 6.386, 14.209], [-0.011, 9.129, 14.182], [4.806, 6.432, 14.263], [0.012, 3.646, 14.306], [1.574, 6.405, 14.221], [1.565, 11.862, 14.266], [-3.16, 9.139, 14.261], [3.154, 3.657, 14.274], [-1.57, 4.557, 14.226], [-0.006, 7.317, 14.312], [1.521, 10.009, 14.256], [0.014, 1.834, 14.199], [1.576, 4.581, 14.202], [3.18, 7.333, 14.224], [-3.149, 7.3, 14.268], [-1.581, 10.04, 14.266], [4.767, 4.575, 14.274], [-3.17, 5.477, 12.524], [-1.581, 8.224, 12.508], [-0.005, 10.968, 12.517], [-1.576, 2.747, 12.498], [0.002, 5.483, 12.508], [1.579, 8.216, 12.494], [-4.736, 8.217, 12.518], [1.584, 2.74, 12.51], [3.174, 5.486, 12.526], [3.166, 9.136, 10.734], [-1.585, 6.393, 10.734], [-0.001, 9.137, 10.732], [4.749, 6.393, 10.737], [0.004, 3.655, 10.738], [1.586, 6.391, 10.733], [1.583, 11.874, 10.738], [-3.163, 9.135, 10.739], [3.166, 3.658, 10.738], [-1.583, 4.57, 10.734], [-0.001, 7.306, 10.738], [1.582, 10.049, 10.737], [0.003, 1.825, 10.734], [1.588, 4.568, 10.735], [3.166, 7.305, 10.734], [-3.164, 7.304, 10.738], [-1.58, 10.047, 10.74], [4.748, 4.568, 10.739], [-3.164, 5.48, 8.962], [-1.582, 8.22, 8.962], [0.0, 10.96, 8.962], [-1.582, 2.74, 8.962], [0.0, 5.48, 8.962], [1.582, 8.22, 8.962], [0.0, 0.0, 8.962], [1.582, 2.74, 8.962], [3.164, 5.48, 8.962], [3.164, 9.134, 7.189], [-1.582, 6.394, 7.189], [0.0, 9.134, 7.189], [4.746, 6.394, 7.189], [0.0, 3.654, 7.189], [1.582, 6.394, 7.189], [1.582, 11.874, 7.189], [-3.164, 9.134, 7.189], [3.164, 3.654, 7.189], [-1.583, 4.566, 7.189], [-0.001, 7.306, 7.189], [1.581, 10.047, 7.189], [-0.001, 1.826, 7.189], [1.581, 4.566, 7.189], [3.163, 7.307, 7.189], [-3.165, 7.307, 7.189], [-1.583, 10.047, 7.189], [4.745, 4.566, 7.189], [3.164, 10.96, 5.5], [-1.582, 8.22, 5.5], [-0.0, 10.96, 5.5], [4.746, 8.22, 5.5], [-0.0, 5.48, 5.5], [1.582, 8.22, 5.5], [6.328, 5.48, 5.5], [1.582, 2.74, 5.5], [3.164, 5.48, 5.5], [6.75, 14.572, 16.17], [3.024, 10.792, 15.541], [-1.456, 13.858, 15.544], [4.749, 12.544, 16.18], [1.136, 15.523, 16.199], [3.142, 17.52, 16.138], [3.145, 8.228, 16.488], [5.353, 9.902, 16.477], [1.942, 13.003, 16.443], [7.281, 11.998, 16.499], [3.928, 15.031, 16.431], [5.85, 17.102, 16.505], [8.295, 12.95, 18.702], [4.063, 9.262, 18.693], [0.654, 12.48, 18.673], [6.164, 11.096, 18.684], [2.713, 14.272, 18.632], [4.832, 16.126, 18.671], [1.286, 9.999, 18.464], [3.428, 11.772, 18.519], [-0.082, 14.962, 18.489], [5.511, 13.641, 18.501], [2.054, 16.783, 18.519], [4.128, 18.657, 18.477], [6.163, 14.994, 20.818], [1.944, 11.341, 20.818], [-1.483, 14.537, 20.818], [4.054, 13.167, 20.818], [0.626, 16.364, 20.818], [2.735, 18.191, 20.818], [2.604, 8.829, 20.818], [4.713, 10.656, 20.818], [1.285, 13.852, 20.818], [6.822, 12.482, 20.818], [3.395, 15.679, 20.818], [5.504, 17.506, 20.818], [7.512, 13.736, 23.034], [3.293, 10.083, 23.034], [-0.135, 13.28, 23.034], [5.402, 11.91, 23.034], [1.975, 15.106, 23.034], [4.084, 16.933, 23.034], [0.525, 10.768, 23.034], [2.634, 12.595, 23.034], [-0.794, 15.791, 23.034], [4.743, 14.421, 23.034], [1.316, 17.618, 23.034], [3.425, 19.445, 23.034]]}, "structure_relaxed_by_DFT": {"cell_angstrom": [[6.328, 5.48, 0.0], [-4.746, 8.22, 0.0], [0.0, 0.0, 28.534]], "elements": ["B", "B", "B", "B", "B", "B", "B", "B", "B", "B", "B", "B", "B", "B", "B", "B", "B", "B", "Zr", "Zr", "Zr", "Zr", "Zr", "Zr", "Zr", "Zr", "Zr", "B", "B", "B", "B", "B", "B", "B", "B", "B", "B", "B", "B", "B", "B", "B", "B", "B", "B", "Zr", "Zr", "Zr", "Zr", "Zr", "Zr", "Zr", "Zr", "Zr", "B", "B", "B", "B", "B", "B", "B", "B", "B", "B", "B", "B", "B", "B", "B", "B", "B", "B", "Zr", "Zr", "Zr", "Zr", "Zr", "Zr", "Zr", "Zr", "Zr", "Cu", "Cu", "Cu", "Cu", "Cu", "Cu", "Au", "Au", "Au", "Au", "Au", "Au", "Cu", "Cu", "Cu", "Cu", "Cu", "Cu", "Au", "Au", "Au", "Au", "Au", "Au", "Cu", "Cu", "Cu", "Cu", "Cu", "Cu", "Au", "Au", "Au", "Au", "Au", "Au", "Cu", "Cu", "Cu", "Cu", "Cu", "Cu", "Au", "Au", "Au", "Au", "Au", "Au"], "positions_angstrom": [[3.139, 9.108, 14.215], [-1.589, 6.377, 14.169], [-0.015, 9.126, 14.164], [4.785, 6.427, 14.238], [0.0, 3.653, 14.28], [1.569, 6.405, 14.212], [1.568, 11.863, 14.241], [-3.16, 9.141, 14.251], [3.152, 3.668, 14.258], [-1.581, 4.558, 14.211], [-0.009, 7.311, 14.284], [1.53, 10.012, 14.227], [0.006, 1.837, 14.183], [1.579, 4.583, 14.174], [3.173, 7.331, 14.212], [-3.159, 7.29, 14.248], [-1.591, 10.04, 14.253], [4.752, 4.575, 14.253], [-3.177, 5.472, 12.502], [-1.583, 8.22, 12.508], [-0.008, 10.968, 12.515], [-1.58, 2.746, 12.492], [-0.004, 5.48, 12.496], [1.573, 8.214, 12.486], [-4.745, 8.216, 12.517], [1.577, 2.741, 12.51], [3.171, 5.486, 12.505], [3.162, 9.134, 10.728], [-1.587, 6.393, 10.728], [-0.005, 9.136, 10.728], [4.749, 6.394, 10.732], [0.002, 3.653, 10.731], [1.582, 6.391, 10.729], [1.578, 11.875, 10.732], [-3.166, 9.134, 10.734], [3.163, 3.655, 10.734], [-1.585, 4.569, 10.729], [-0.006, 7.307, 10.73], [1.575, 10.047, 10.731], [0.002, 1.825, 10.73], [1.584, 4.567, 10.728], [3.163, 7.306, 10.728], [-3.167, 7.306, 10.734], [-1.584, 10.047, 10.734], [4.746, 4.567, 10.732], [-3.164, 5.48, 8.962], [-1.582, 8.22, 8.962], [0.0, 10.96, 8.962], [-1.582, 2.74, 8.962], [0.0, 5.48, 8.962], [1.582, 8.22, 8.962], [0.0, 0.0, 8.962], [1.582, 2.74, 8.962], [3.164, 5.48, 8.962], [3.164, 9.134, 7.189], [-1.582, 6.394, 7.189], [0.0, 9.134, 7.189], [4.746, 6.394, 7.189], [0.0, 3.654, 7.189], [1.582, 6.394, 7.189], [1.582, 11.874, 7.189], [-3.164, 9.134, 7.189], [3.164, 3.654, 7.189], [-1.583, 4.566, 7.189], [-0.001, 7.306, 7.189], [1.581, 10.047, 7.189], [-0.001, 1.826, 7.189], [1.581, 4.566, 7.189], [3.163, 7.307, 7.189], [-3.165, 7.307, 7.189], [-1.583, 10.047, 7.189], [4.745, 4.566, 7.189], [3.164, 10.96, 5.5], [-1.582, 8.22, 5.5], [-0.0, 10.96, 5.5], [4.746, 8.22, 5.5], [-0.0, 5.48, 5.5], [1.582, 8.22, 5.5], [6.328, 5.48, 5.5], [1.582, 2.74, 5.5], [3.164, 5.48, 5.5], [6.75, 14.587, 16.148], [2.996, 10.781, 15.565], [-1.466, 13.87, 15.56], [4.711, 12.589, 16.101], [1.092, 15.545, 16.171], [3.114, 17.536, 16.105], [3.127, 8.224, 16.448], [5.322, 9.932, 16.45], [1.946, 13.023, 16.38], [7.251, 12.002, 16.454], [3.918, 15.065, 16.418], [5.862, 17.117, 16.438], [8.355, 12.889, 18.65], [4.123, 9.195, 18.647], [0.723, 12.429, 18.618], [6.23, 11.026, 18.648], [2.787, 14.208, 18.601], [4.926, 16.069, 18.626], [1.347, 9.962, 18.387], [3.493, 11.718, 18.398], [-0.07, 14.891, 18.398], [5.588, 13.583, 18.396], [2.069, 16.706, 18.412], [4.138, 18.59, 18.385], [6.151, 15.02, 20.715], [1.933, 11.366, 20.715], [-1.495, 14.563, 20.715], [4.042, 13.193, 20.715], [0.615, 16.39, 20.715], [2.724, 18.216, 20.715], [2.592, 8.855, 20.715], [4.701, 10.681, 20.715], [1.274, 13.878, 20.715], [6.811, 12.508, 20.715], [3.383, 15.705, 20.715], [5.492, 17.532, 20.715], [7.5, 13.762, 22.931], [3.281, 10.109, 22.931], [-0.146, 13.305, 22.931], [5.391, 11.935, 22.931], [1.963, 15.132, 22.931], [4.072, 16.959, 22.931], [0.513, 10.794, 22.931], [2.622, 12.62, 22.931], [-0.805, 15.817, 22.931], [4.732, 14.447, 22.931], [1.304, 17.644, 22.931], [3.413, 19.47, 22.931]]}, "work_of_adhesion_is_capped": "The calculated work to part is larger than the metal's own work of cohesion, so the work of adhesion is the latter. The work to part is the interface's, and a margin of under about 0.1 J/m² doesn't settle which would break first.", "run_times": ["search of a film's placings with PET-MAD (129 atoms): 108 s on 16 vCPUs (AMD EPYC).", "r²SCAN+rVV10 relaxation of a slab, 5 runs (48 to 129 atoms): 45 to 576 s each on 16 vCPUs (AMD EPYC, Intel Xeon)."]}